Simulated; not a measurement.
{"formula": "K4Er3ScO8", "space_group": "R-3m", "property": "effective masses", "method": {"name": "r²SCAN without spin–orbit coupling or phonons, as the bare bands' conductivity masses, averaged over each edge's carriers at 300 K", "program": "Our DFT code and BoltzTraP2 26.3.1", "known_error": "We have no test with 4f electrons in the core, and in our tests against HSE06 with spin–orbit coupling, r²SCAN's mean masses were 8% off for the electrons of 12 semiconductors and 13% off for the holes of nine, which were mostly too light."}, "notes": ["A carrier's mass is the harmonic mean over directions.", "The distance to the next band is the least at one k-point, among the states within 0.1 eV of the edge.", "Real 4f levels, which are left out, can lie within the gap, and then take the place of a band edge.", "The calculated cell is nearly 4 copies of a smaller one. That folds the bands, so the next band can be the same one, brought from another wavevector.", "The remaining notes are on the crystal's structure and ground state.", "Er is calculated as trivalent, with its 4f electrons held in the core, so their moment and levels are left out. Its PAW file is pslibrary's, regenerated with an added f projector that was set by agreement with VASP.", "The gap in r²SCAN is usually too narrow, but the 4f levels that are left out, above all Pr's and Tb's, can really lie inside a wide gap, and make the real one narrower still."], "values": {"electron_mass_mₑ": 0.82, "electron_masses_by_direction_mₑ": {"in the ab plane": 0.81, "along c": 0.84}, "electron_density_of_states_mass_mₑ": 1.1, "effective_density_of_conduction_states_at_300_K_per_cm3": 2.7e+19, "distance_to_the_next_conduction_band_eV": 0.03, "hole_mass_mₑ": 1.9, "hole_masses_by_direction_mₑ": {"in the ab plane": 1.4, "along c": 7.4}, "hole_density_of_states_mass_mₑ": 3.8, "effective_density_of_valence_states_at_300_K_per_cm3": 1.9e+20, "distance_to_the_next_valence_band_eV": 0.0}, "structure": {"cell": {"a": 6.724, "c": 18.493}, "sites": [["K", "3a", 0, 0, 0], ["K", "9e", 0.5, 0, 0], ["Er", "9d", 0.5, 0, 0.5], ["Sc", "3b", 0, 0, 0.5], ["O", "6c", 0, 0, 0.2285], ["O", "18h", 0.1617, 0.8383, 0.5607]], "relaxed_in": "r²SCAN", "starting_structure": "a calculated one from the Alexandria database"}, "ground_state": {"method": "r²SCAN", "program": "our DFT code", "energy_above_hull_meV_per_atom": 11, "magnetic_order_without_4f_moments": "none"}, "notes_on_the_results": {"notes": ["Two bands meet at the valence top, to within 5 meV."]}, "run_times": {"this_property": ["Our DFT code, r²SCAN single point with band energies (16 atoms, 50 k-points, bands at 32 k-points): 15 s on 4 vCPUs (Intel Xeon).", "Our DFT code, r²SCAN single point with band energies, 4 runs (16 atoms, 50 k-points): from 12 s (bands at 320 k-points) to 48 s (bands at 252 k-points) on 16 vCPUs, summing to 95 s.", "BoltzTraP2, band interpolation and Boltzmann transport (16 atoms, 13 bands, 428 irreducible k-points): 7 s on 4 vCPUs (Intel Xeon).", "Together these used 27 vCPU-minutes."]}}